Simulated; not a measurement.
{"formula": "Cs3ReO5", "space_group": "Cmcm", "property": "Bader charges", "method": {"name": "r²SCAN, with Bader's analysis of the density", "program": "our DFT code", "known_error": "In our tests on over 100 crystals, our DFT code's and VASP's mean charges of an element differed by 0.01 e in the median, and by about 0.3 e at most, in perchlorates, where our DFT code's match a calculation with all the electrons."}, "notes": ["Sites are numbered by element in the order of the structure's list, and are given only where an element's atoms differ by 0.05 e or more.", "A Bader charge is not an oxidation state: in a salt it's usually smaller, and in an alloy it also counts how the atoms share the space.", "Our own script averages the atoms' charges, and gives any maximum of the density on a bond between two like atoms of a non-metal or metalloid to those atoms.", "The values leave out spin–orbit coupling.", "The remaining notes are on the crystal's structure and ground state.", "The gap in r²SCAN is typically 20 to 30% too narrow, by our tests."], "structure": {"cell": {"a": 9.739, "b": 8.764, "c": 9.137}, "sites": [["Cs", "4c", 0, 0.1986, 0.25], ["Cs", "8e", 0.2684, 0, 0], ["Re", "4c", 0, 0.7442, 0.25], ["O", "4c", 0, 0.5395, 0.25], ["O", "8f", 0, 0.1587, 0.5772], ["O", "8g", 0.1901, 0.7498, 0.25]], "relaxed_in": "r²SCAN", "starting_structure": "a calculated one from the Materials Cloud three-dimensional crystals database, as copied in the data set Massive Atomic Diversity"}, "values": {"mean_charges_e": {"Cs": 0.87, "Re": 2.96, "O": -1.12}, "charges_of_unlike_sites_e": {"O1": -1.1, "O2": -1.09, "O3": -1.15}, "mean_basin_volumes_Å3": {"Cs": 33.9, "Re": 10.2, "O": 16.6}}, "ground_state": {"method": "r²SCAN", "program": "our DFT code", "energy_above_hull_meV_per_atom": 0, "magnetic_order": "none"}, "run_times": {"this_property": ["Our DFT code, r²SCAN single point with Bader charges (18 atoms, 108 k-points): 30 s on 4 vCPUs (AMD EPYC)."]}}